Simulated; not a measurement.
{"material": "amorphous Zr₆₅W₁₄Cu₁₂Si₉", "nominal_atomic_percent": {"Cu": 12.0, "Si": 9.0, "W": 14.0, "Zr": 65.0}, "how_its_cells_were_made": "The learned potential PET-MAD-S 1.6 cooled 6 melts of about 100 atoms (starting temperature 2500 to 2900 K) at 28 to 31 K/ps, with its pressure corrected to DFT's, to 45% of their starting temperature, and then to 300 K in a few ps. VASP, in r²SCAN at one k-point, without spin, then relaxed each glass's atoms and volume at 0 K. So fast a quench leaves more disorder than a real glass has, and the composition may really crystallise or unmix.", "cell": "Number 1 of 6. One cell's values scatter about the glass's.", "atoms_in_the_cell": {"Cu": 12, "Si": 9, "W": 14, "Zr": 65}, "structure": {"method": "A learned potential's quench, relaxed in r²SCAN by VASP.", "cubic_cell_side_angstrom": 12.604, "positions_angstrom": {"Cu": [[11.46, 0.43, 4.2], [10.89, 0.28, 0.17], [7.86, 6.4, 6.76], [4.49, 6.49, 3.58], [8.71, 7.02, 9.06], [7.58, 2.22, 11.15], [5.02, 3.2, 6.44], [9.59, 10.09, 7.41], [6.45, 1.0, 6.22], [11.7, 11.56, 2.15], [0.43, 2.07, 0.19], [9.39, 4.12, 0.15]], "Si": [[3.79, 11.92, 12.16], [10.41, 11.0, 9.51], [1.67, 1.7, 8.71], [0.49, 9.31, 5.23], [5.3, 7.35, 0.25], [8.95, 1.8, 9.23], [2.76, 0.86, 5.01], [2.82, 5.68, 8.38], [11.78, 4.49, 3.43]], "W": [[7.05, 9.88, 3.26], [11.01, 2.83, 5.44], [3.94, 5.63, 5.98], [4.97, 8.8, 2.3], [5.17, 10.8, 7.52], [8.45, 9.56, 10.26], [9.91, 5.8, 1.99], [7.22, 5.49, 0.04], [3.86, 3.33, 8.93], [6.32, 2.55, 8.6], [0.27, 10.1, 10.66], [12.31, 5.01, 5.84], [3.09, 10.5, 1.75], [0.1, 5.84, 8.45]], "Zr": [[0.41, 0.69, 6.52], [2.77, 1.64, 11.17], [1.04, 11.96, 0.14], [7.79, 3.84, 2.53], [1.24, 11.51, 3.8], [8.66, 8.27, 4.94], [5.49, 0.68, 10.37], [9.55, 7.15, 12.12], [10.96, 2.27, 2.07], [7.25, 6.93, 2.46], [5.3, 1.88, 0.63], [5.07, 4.85, 1.61], [2.79, 8.58, 4.07], [10.67, 10.24, 12.23], [7.57, 9.21, 0.33], [5.68, 10.22, 10.41], [2.73, 10.51, 6.53], [3.92, 3.1, 3.87], [7.62, 11.33, 5.52], [4.23, 8.17, 8.31], [2.56, 3.67, 0.88], [9.01, 1.39, 4.17], [10.06, 5.29, 7.59], [12.42, 4.99, 0.93], [6.25, 1.18, 3.48], [8.29, 4.46, 9.96], [2.05, 3.5, 6.6], [4.05, 0.8, 7.47], [1.55, 8.29, 9.14], [7.2, 8.92, 7.86], [2.67, 7.01, 1.3], [12.22, 7.15, 3.67], [3.11, 9.17, 11.89], [12.29, 0.31, 10.1], [3.17, 0.68, 2.09], [0.89, 2.36, 3.67], [10.98, 8.22, 9.46], [8.28, 1.51, 0.97], [10.03, 8.63, 2.24], [1.96, 5.28, 3.78], [6.59, 7.25, 10.52], [4.63, 11.3, 4.38], [7.39, 12.1, 8.46], [12.4, 10.55, 7.7], [10.72, 10.59, 4.87], [3.55, 6.2, 10.95], [6.35, 5.0, 4.93], [11.56, 2.89, 8.31], [9.11, 11.56, 2.26], [5.59, 8.3, 5.38], [8.29, 2.94, 6.73], [0.32, 7.4, 11.77], [1.64, 7.06, 6.35], [1.22, 4.01, 10.39], [5.34, 3.85, 11.13], [5.91, 11.58, 1.25], [5.76, 5.41, 8.16], [0.62, 9.29, 1.61], [10.12, 0.24, 7.24], [11.2, 7.78, 6.52], [10.69, 2.44, 11.36], [11.15, 5.22, 10.59], [2.52, 11.45, 9.57], [9.51, 5.31, 4.65], [8.44, 12.15, 11.3]]}}, "density": {"method": "The volume that VASP's r²SCAN gave after the learned potential's quench.", "known_error": "Against 31 measured amorphous metals it was 3% high on average, and its root-mean-square error in a change was 9%.", "g_per_cm3": 7.89}, "resistivity": {"method": "Calculated by the Kubo–Greenwood formula, in r²SCAN without spin, by our plane-wave PAW DFT code, at 500 eV on a shifted 3×3×3 mesh. The formula's delta function is broadened to a half-width of 0.1 eV at 1/e of its height. The conductivity is averaged over the axes. The structure is VASP's relaxed one, with no thermal motion, so the temperature enters only by the Fermi function. Spin–orbit coupling, localisation beyond the cell, and a real sample's impurities, voids and surfaces are left out.", "known_error": "It narrowly missed our bar on 93 measured amorphous metals with under 40% of Mn, Fe and Co. It was about 10% low on average, and the root-mean-square error of the logarithm was 26% (32% among films), against 53% for one constant. By a split made afterwards, the 71 that are based on transition metals give 21% against 28%, with 83% of clearly different pairs in the right order, where our bar is 85%. All ten that measure over 300 µΩ cm came out at 0.4 to 0.7 of that. Only one of the 93 held nitrogen, and none was a boride or phosphide of an early transition metal.", "at_300_k_microohm_cm": 160.0, "at_other_broadenings_microohm_cm": {"0.05 eV": 166.0, "0.2 eV": 157.0, "0.4 eV": 152.0}, "notes_on_the_results": {"cautions": ["Among the checked alloys that were calculated at 100 to 200 µΩ cm, one constant did as well as this method (22%), so a small difference from another such alloy may not be real."]}}, "density_of_states": {"method": "Our sums over the same levels, in r²SCAN without spin, by our plane-wave PAW DFT code, each broadened by exp(−x²/s²) with s = 0.15 eV, and counting both spins.", "known_error": "It wasn't checked against measurements. A measured Sommerfeld coefficient is larger than the bare one, by the electrons' coupling to vibrations and spins.", "at_the_fermi_level_per_ev_and_atom": 0.91}, "run_times": ["r²SCAN ground state and Kubo–Greenwood sums in our DFT code (100 atoms): 312 s on 16 vCPUs (AMD EPYC)."]}